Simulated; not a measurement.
{"formula": "Sr2Ca5Sn3N2", "space_group": "Cmmm", "property": "orbital make-up of the electronic states", "method": {"name": "r²SCAN, with Löwdin's projections of the states", "program": "our DFT code", "known_error": "In our tests on 61 crystals, our DFT code and VASP agreed within 0.05 eV on a centre and 1 point on a share nine times in ten, but another choice of orbitals often changes a share by 10 to 60% of itself, and typically moves a centre by 0.1 eV, or by 0.3 for an early metal's d and 0.7 for a metal's p."}, "notes": ["Our DFT code projects the states on free atoms' orbitals, made orthogonal by Löwdin's method, and our own script averages over energy, so counts and shares are approximate.", "A shell's centre is the mean energy of the middle 80% of its filled states, over all its element's atoms, and its marks are the means around their 10% and 90% points. Its count includes its share of the bonds, so a formally empty shell has one too.", "What a shell has below the lowest energy that is counted, as in the 2s bands of N, O and F, is left out, so its count can be short.", "Energies are from the Fermi level, and states are counted down to −12 eV, or −17 for Sn 5s. A shell may have gaps between its marks, so its centre is a mean and needn't be a level. Weight in a distant band can pull a mark far out, and the centre too.", "Densities of states are of both spins, and are converged to about 5%, except beside narrow peaks and in dips. Those at the Fermi level are averaged over about 0.1 eV, so beside a steep edge they take in its tail.", "The rest of the states lies in shells that aren't named, such as most elements' outer s, or in no orbital, as between the atoms. Most metals' empty p shells aren't projected on, so their neighbours' counts and shares take in part of that weight.", "The empty d shells of Sr and Ca are projected on for the shares, and not for the counts.", "The d shells of Sr and Ca are wide enough to take in part of the neighbours' states, so their weight at the Fermi level can be too high.", "These states are calculated without spin–orbit coupling, which would split Sn 5p."], "structure": {"cell": {"a": 4.863, "b": 25.144, "c": 5.018}, "sites": [["Sr", "4i", 0, 0.1955, 0], ["Ca", "2a", 0, 0, 0], ["Ca", "4i", 0, 0.4072, 0], ["Ca", "4j", 0, 0.0897, 0.5], ["Sn", "2c", 0.5, 0, 0.5], ["Sn", "4j", 0, 0.2909, 0.5], ["N", "4i", 0, 0.0981, 0]], "relaxed_in": "r²SCAN", "starting_structure": "a calculated one from the Open Quantum Materials Database"}, "values": {"filled_shells": {"Sn 5s": {"electrons_per_atom": 1.7, "centre_eV": -7.17, "lower_mark_eV": -8.7, "upper_mark_eV": -5.2}, "Sn 5p": {"electrons_per_atom": 3.8, "centre_eV": -1.78, "lower_mark_eV": -3.5, "upper_mark_eV": -0.8}, "N 2p": {"electrons_per_atom": 4.9, "centre_eV": -2.08, "lower_mark_eV": -3.0, "upper_mark_eV": -1.4}}, "states_at_the_fermi_level_per_eV_per_atom": 0.1, "mean_states_per_eV_per_atom_in_ranges_from_the_fermi_level": {"−1.5 to 0 eV": 0.45, "−0.3 to 0 eV": 0.063, "0 to 0.3 eV": 0.3, "0 to 1.5 eV": 0.27}, "shares_at_the_fermi_level_percent": {"Sn 5p": 41, "Sr 4d": 22, "Ca 3d": 13, "Sn 5s": 7, "N 2p": 5, "the rest": 13}, "states_at_the_fermi_level_per_eV_per_atom_of_its_element": {"Sr 4d": 0.13, "Ca 3d": 0.03, "Sn 5s": 0.03, "Sn 5p": 0.16, "N 2p": 0.029}}, "ground_state": {"method": "r²SCAN", "program": "our DFT code", "energy_above_hull_meV_per_atom": 6, "magnetic_order": "none"}, "notes_on_the_results": {"notes": ["Within 1.5 eV of the Fermi level the density of states, per eV and atom and averaged over about 0.1 eV, is highest (1.21) at the lower end of that range. Within 1.5 eV of the Fermi level it is lowest (0.064) at −0.15 eV."]}, "run_times": {"this_property": ["Our DFT code, r²SCAN single point with density of states, 2 runs (12 atoms, 448 k-points, 2,548-point k-mesh for the density of states): 54 to 88 s each on 16 vCPUs (AMD EPYC).", "Of these, the runs added for the analysis of the shells (methods run: r²SCAN) used 23 vCPU-minutes.", "Of these, the runs added for the analysis of the Fermi level (methods run: r²SCAN) used 14 vCPU-minutes.", "A calculation may also rest on runs that weren't added for it."]}}